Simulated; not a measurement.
{"formula": "CrPt8", "space_group": "I4/mmm", "property": "magnetocrystalline anisotropy and orbital moments", "method": {"name": "r²SCAN with spin–orbit coupling, in the projected form, by second variation, summed by tetrahedra", "program": "dft", "known_error": "On 20 ferromagnetic metals in our tests, given their measured structures and orders, it had the measured easy direction for 16 and the anisotropy constant within a factor of two for 10, but another order can reverse its sign. r²SCAN has no unique form for spins that can tilt. On 60 random magnets with small cells, in the DFT code but with smearing, older PAW data and coarser k-meshes, the spin–orbit part in its multicollinear form, which we trust less, differed from the projected form's by a median of 21%, and had the other sign for 6. In the projected form, second variation came within 10% of self-consistent runs for 56 of the 58 of those that had both."}, "notes": ["The anisotropy field is 2K/M, the magnetic hardness is √(K/μ₀M²), and the bound on the energy product is for a coercivity as large as that field.", "With so heavy an element, second variation can be a third off a self-consistent result.", "The anisotropy is for 0 K, and includes the dipolar energy. We haven't tested the orbital moments against measurements.", "An element's sites are numbered as they come in the structure.", "The remaining notes are on the crystal's structure and ground state.", "r²SCAN can give a metal moments that are too large, or that the real one lacks, and can choose the wrong order."], "values": {"anisotropy_constant_MJ_per_m3": 3.36, "anisotropy_energy_meV_per_magnetic_atom": 2.8, "easy_axis": "c", "direction_is_clear_of_the_k_point_error": true, "anisotropy_field_T": 40, "magnetic_hardness_parameter": 9.71, "bound_on_the_energy_product_kJ_per_m3": 9, "spin_magnetisation_T": 0.21, "orbital_moments_μB": {"spins along c": {"Cr": 0.17, "Pt1": 0.05, "Pt2": 0.032}, "spins along [110]": {"Cr": 0.148, "Pt1": 0.058, "Pt2": 0.02}}}, "structure": {"cell": {"a": 8.328, "c": 3.906}, "sites": [["Cr", "2a", 0, 0, 0], ["Pt", "8h", 0.3371, 0.3371, 0], ["Pt", "8i", 0.3296, 0, 0]], "relaxed_in": "r²SCAN", "starting_structure": "a calculated one, made by putting other elements into a structure from the Materials Project or the Crystallography Open Database and relaxing it with the learned potential PET-OMat"}, "ground_state": {"method": "r²SCAN", "program": "dft", "energy_above_hull_meV_per_atom": 0, "magnetic_order": "ferromagnetic"}, "notes_on_the_results": {"notes": ["Spin–orbit coupling is added to the collinear state by second variation. In r²SCAN the spin moments within atomic spheres are Cr 2.92, Pt1 −0.09, Pt2 −0.05 μB.", "The easy axis is c. Spins at right angles to it, along [110], cost 2.84 meV per magnetic atom more, so K = 3.36 MJ/m³, to within about 0.12 from the k-points and how they are summed.", "In meV per magnetic atom, the energy along [110] less that along c is made of +2.66 from spin–orbit coupling in second variation with smearing, +0.16 from removing the smearing and +0.02 from the dipolar fields between the atoms (without a sample's shape). Half the change in each element's spin–orbit energy is Cr −0.32, Pt +2.48. That splits what two elements cause together equally between them, and would add up to the first part if second order were exact.", "Orbital moments are means over a site's atoms, projected on orthogonalised (Löwdin) atomic orbitals, in second variation, and positive where parallel to the atom's spin.", "The dipolar part is summed over the spin density of the run without spin–orbit coupling. It leaves out each atom's field on itself, taking an atom to be all the points that lie nearest to it.", "In its projected form, r²SCAN sees the spin density only along the direction that is being tested, so a tilt of the spins away from that direction has no exchange field.", "The finest k-mesh has 9,720 points. The directions' energies are summed on it by tetrahedra, which have no smearing but converge more slowly with the k-mesh. The density, the spin and orbital moments and the elements' shares have a Gaussian smearing of 0.1 eV. The PAW data and the cutoff, of 627 eV, are the defaults of the DFT code."]}, "run_times": {"this_property": ["r²SCAN single point (9 atoms, 360 k-points, spin-polarised): 28 s on 4 vCPUs (Intel Xeon).", "NumPy and SciPy, dipolar sum over the spin density: 5 s on 4 vCPUs (Intel Xeon).", "r²SCAN single point with force-theorem magnetic anisotropy, continued from the converged state, 2 runs (9 atoms, 360 k-points, spin-polarised): 4.2 min (2,880-point k-mesh for the non-self-consistent bands) and 9.0 min (9,720-point k-mesh for the non-self-consistent bands) on 4 vCPUs (Intel Xeon).", "Together these used 55 vCPU-minutes."]}}